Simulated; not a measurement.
{"formula": "InAlCr2O6", "space_group": "R3", "property": "band gap", "method": {"name": "HSE06, without phonons or spin–orbit coupling", "program": "dft", "known_error": "In our tests on 44 magnetic insulators of 3d metals, HSE06 missed the measured gap, mostly an edge of absorption, by 0.7 eV on average, and was usually too wide."}, "notes": ["Excitations within a partly filled d shell can absorb light far below this gap.", "HSE06 with spin–orbit coupling isn't set up here for magnets.", "Spin–orbit coupling, which is left out, may change this gap.", "Coordinates of k are in the reciprocal axes of the conventional cell.", "The remaining notes are on the crystal's structure and ground state.", "r²SCAN+U can choose the wrong magnetic order, or give one to a crystal that really has none."], "values": {"band_gap_eV": 4.35, "gap_type": "direct", "valence_top_at": "zone-boundary point k = (0, 0.5, 1)", "conduction_bottom_at": "zone-boundary point k = (0, 0.5, 1)", "least_direct_gap_eV": 4.35, "band_gap_with_spin_orbit_eV": null, "sizes_of_the_largest_moments_within_atomic_spheres_μB": {"Cr": 2.5}}, "structure": {"cell": {"a": 5.071, "c": 13.647}, "sites": [["In", "3a", 0, 0, 0], ["Al", "3a", 0, 0, 0.4881], ["Cr", "3a", 0, 0, 0.2864], ["Cr", "3a", 0, 0, 0.7921], ["O", "9b", 0.0179, 0.3449, 0.5491], ["O", "9b", 0.0269, 0.7285, 0.3906]], "relaxed_in": "r²SCAN+U (U = 1 eV on Cr)", "starting_structure": "a calculated one from the Alexandria database"}, "ground_state": {"method": "r²SCAN+U", "program": "dft", "energy_above_hull_meV_per_atom": 54, "band_gap_eV": 2.87, "magnetic_order": "ferromagnetic"}, "notes_on_the_results": {"notes": ["Both edges belong to the majority spin.", "The valence bands are as high at a point near k = (0.6, −0.4, 0.92), to within 0.01 eV."]}, "run_times": {"this_property": ["HSE06 single point with band energies (10 atoms, 4×4×4 k-mesh, bands at 2 k-points, spin-polarised): 25 s on 16 vCPUs (AMD EPYC)."]}}